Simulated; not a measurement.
{"formula": "AgZnIrF6", "space_group": "P-31c", "property": "lattice thermal conductivity", "of": {"temperature_K": 300}, "method": {"name": "the phonons' Boltzmann equation with three-phonon, four-phonon and isotope scattering, and wave-like tunnelling between branches, on forces from r²SCAN", "program": "The DFT code, phono3py 4.13 and FourPhonon 1.3, with our own scripts for the force constants", "known_error": "In our test of r²SCAN near 300 K on 44 crystals that are bonded in three dimensions, it lay typically 13% above single crystals' measured values and 50% above polycrystals', and one in ten was off by a factor of 2."}, "notes": ["The crystal is taken as perfectly ordered, and any mixing of its elements on one kind of site, as in a solid solution, would usually lower the conductivity, and greatly if their masses differ widely.", "The conductivity is a mean over directions, for the perfect lattice as it is at 0 K, whether or not that survives to this temperature.", "The force constants were fitted to the forces in 78 randomly displaced supercells, with Born charges found by perturbation theory with r²SCAN.", "The strongest bonds set the cubic forces' share, which says little of a loosely held atom.", "The carriers' medians are weighted by the heat that each mode carries, and that of the free path needn't be the product of the other two. These medians follow whichever modes still carry the heat, so more scattering can raise them.", "The carriers' speed along a direction is only its part that way, and the figures that name no direction are of the mean.", "Branches are counted from the lowest at each wavevector.", "The phonons' mesh has 405 wavevectors, and a listed mode's share of the heat is that of all its equivalent wavevectors together. The modes nearest Γ also stand for the longer waves that the mesh misses, so their shares, and those of the lowest frequencies, depend on the mesh. The four-phonon rates are sampled at random, so the lifetime and share of a mode that is scattered mostly that way can be far off.", "Tunnelling between branches is in the conductivity, and is left out of the shares of the heat and of the medians.", "Wavevectors q are in the reciprocal axes of the conventional cell.", "The values leave out spin–orbit coupling.", "The remaining notes are on the crystal's structure and ground state.", "r²SCAN puts Cu's and Ag's filled d levels too high, so such a compound's gap is typically 1 to 2 eV too narrow, and can close.", "With spin–orbit coupling a gap in r²SCAN is usually too narrow, so it needn't be nearer the real one than the gap without."], "caution": "Some of these results are doubtful; see the notes after them.", "structure": {"cell": {"a": 5.398, "c": 10.194}, "sites": [["Ag", "2b", 0, 0, 0], ["Zn", "2c", "1/3", "2/3", 0.25], ["Ir", "2d", "2/3", "1/3", 0.25], ["F", "12i", 0.0036, 0.359, 0.6471]], "relaxed_in": "r²SCAN", "starting_structure": "a calculated one from the Alexandria database"}, "values": {"conductivity_W_per_m_K": 1.6, "conductivity_by_axis_W_per_m_K": {"a": 1.9, "b": 1.9, "c": 0.86}, "isotopically_pure_conductivity_W_per_m_K": 1.6, "conductivity_in_100_nm_grains_W_per_m_K": 1.4, "conductivity_by_axis_within_one_100_nm_grain_W_per_m_K": {"a": 1.7, "b": 1.7, "c": 0.75}, "frequency_below_which_heat_is_carried_in_100_nm_grains_cm-1": {"50%": 43, "90%": 148}, "percent_of_heat_by_the_lowest_three_branches_in_100_nm_grains": 52, "lattice_thermal_diffusivity_mm2_per_s": 0.63, "isochoric_heat_capacity_MJ_per_m3_K": 2.48, "heat_carriers": {"median_free_path_nm": 8.0, "median_speed_km_per_s": 1.5, "median_lifetime_ps": 4.8, "percent_of_heat_capacity_that_carries_half_the_heat": 1.7}, "heat_carriers_along_the_best_direction": {"median_speed_km_per_s": 1.3, "median_lifetime_ps": 4.7, "percent_of_heat_capacity_that_carries_half_the_heat": 1.1}, "heat_carriers_along_the_worst_direction": {"median_speed_km_per_s": 1.2, "median_lifetime_ps": 6.3, "percent_of_heat_capacity_that_carries_half_the_heat": 0.65}, "frequency_below_which_heat_is_carried_cm-1": {"50%": 38, "90%": 134}, "percent_of_heat_by_frequency_cm-1": {"0 to 20": 18, "20 to 40": 34, "40 to 60": 22, "60 to 80": 10, "80 to 100": 4, "100 to 120": 3, "120 to 140": 1, "140 to 160": 2, "160 to 180": 2, "180 to 200": 1, "over 200": 4}, "percent_of_heat_by_branch": {"1": 16, "2": 18, "3": 24, "4": 9, "5": 7, "6": 8, "7 to 54": 19}, "modes_that_carry_the_most_heat": [{"branch": 3, "at": "q = (1/9, 0, 0)", "equivalent_wavevectors": 6, "frequency_cm-1": 31, "speed_km_per_s": 3.9, "lifetime_ps": 16, "percent_of_heat": 8.2}, {"branch": 3, "at": "q = (1/9, 0, 1/5)", "equivalent_wavevectors": 12, "frequency_cm-1": 36, "speed_km_per_s": 3.5, "lifetime_ps": 6.3, "percent_of_heat": 4.4}, {"branch": 2, "at": "q = (1/9, 0, 1/5)", "equivalent_wavevectors": 12, "frequency_cm-1": 17, "speed_km_per_s": 1.8, "lifetime_ps": 21, "percent_of_heat": 4.0}, {"branch": 1, "at": "q = (1/9, 0, 1/5)", "equivalent_wavevectors": 12, "frequency_cm-1": 13, "speed_km_per_s": 1.4, "lifetime_ps": 31, "percent_of_heat": 3.4}, {"branch": 2, "at": "q = (1/9, 0, 0)", "equivalent_wavevectors": 6, "frequency_cm-1": 15, "speed_km_per_s": 1.9, "lifetime_ps": 20, "percent_of_heat": 2.6}, {"branch": 3, "at": "q = (0, 0, 1/5)", "equivalent_wavevectors": 2, "frequency_cm-1": 17, "speed_km_per_s": 2.6, "lifetime_ps": 31, "percent_of_heat": 2.1}, {"branch": 1, "at": "q = (1/9, 0, 0)", "equivalent_wavevectors": 6, "frequency_cm-1": 11, "speed_km_per_s": 1.3, "lifetime_ps": 36, "percent_of_heat": 2.1}, {"branch": 2, "at": "q = (1/9, 1/9, 0)", "equivalent_wavevectors": 6, "frequency_cm-1": 23, "speed_km_per_s": 1.8, "lifetime_ps": 23, "percent_of_heat": 1.9}], "heat_capacity_weighted_anharmonic_linewidth_percent_of_frequency": 4.0, "cubic_forces_at_classical_thermal_displacements_percent_of_harmonic": 20, "four_phonon_percent_of_heat_carrying_phonons_scattering": 16, "tunnelling_percent_of_conductivity": 19}, "ground_state": {"method": "r²SCAN", "program": "dft", "energy_above_hull_meV_per_atom": 48, "magnetic_order": "none"}, "notes_on_the_results": {"notes": ["The conductivity would be 17% higher without four-phonon scattering, and unchanged in the relaxation-time approximation.", "Our own correction for the longest sound waves, which phono3py's mesh samples poorly, gives 10% of the conductivity.", "The grains' walls are taken to scatter every phonon. The conductivity in grains includes 0.29 W/(m K) of tunnelling, which was calculated again with the walls' scattering added to the modes' widths. The values by axis within one grain include tunnelling.", "Tunnelling isn't calculated again for the mean values without four-phonon scattering and with one isotope of each element, but is held at 0.29 W/(m K).", "By the fitted force constants, the lowest optical mode at Γ is 41 cm⁻¹, moving the atoms mostly perpendicular to c, with 53% of its kinetic energy on Ir, 30% on F and 16% on Zn; and the lowest mode of the waves that double the cell, at A, is 26 cm⁻¹, moving the atoms mostly perpendicular to c, with 43% of its kinetic energy on Ir, 25% on F, 17% on Ag and 14% on Zn. Under 40 cm⁻¹ the fit can be off by tens of cm⁻¹, and can hide a weak instability. A mode can be low because its atoms are heavy, so these shares needn't show which atom is held most loosely.", "A separate calculation of its harmonic spectrum, by frozen waves, found no imaginary mode at its own wavevectors."]}, "run_times": {"this_property": ["Drawing of randomly displaced supercells: 2 s on 4 vCPUs (Intel Xeon).", "r²SCAN single point, 76 runs: from 6 s (54 atoms, 2×2×2 k-mesh) to 28 s (90 atoms, 2×2×2 k-mesh) on 16 vCPUs, summing to 16 min.", "r²SCAN single point, 6 runs (54 atoms, 6 k-points): 12 to 15 s each on 4 vCPUs (AMD EPYC), summing to 80 s.", "r²SCAN DFPT permittivity and Born charges with their ground state (18 atoms, 75 k-points, further k-points of its own for the field's response): 36 s on 16 vCPUs (Intel Xeon).", "phono3py and FourPhonon, phonon Boltzmann transport with three-phonon scattering and randomly sampled four-phonon processes, after a fit of force constants to given forces (18 atoms, 405 three-phonon q-points): 3.1 min on 16 vCPUs (AMD EPYC).", "Together these used 5.4 vCPU-hours."]}}